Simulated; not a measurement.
{"formula": "Sr2MnPd3Sn4", "space_group": "P-4m2", "property": "Mössbauer parameters", "of": {"nucleus": "119Sn"}, "method": {"name": "r²SCAN", "program": "dft", "known_error": "In our tests its isomer shifts missed 27 measured ones by 0.12 mm/s on average, and its splittings were typically a quarter off, and too large for tin(II)."}, "notes": ["The parameters are for atoms at rest. Velocities are for the γ ray of 23.87 keV. The splitting has the sign of eQVzz, for the excited level's tabulated quadrupole moment Q of −132 mb (Stone, IAEA, INDC(NDS)-0833, 2021). A site's number counts its element's sites in the structure's order.", "The hyperfine field rests on the calculated magnetic order, leaves out its orbital and dipolar parts, and isn't given as a value. At Sb in Pd₂MnSb it was 15% too large (Phys. Rev. C 13, OSTI 7362589).", "The isomer shift is against CaSnO₃ or SnO₂, from the density at the nucleus by a straight line that is fitted to the measured shifts of 27 sites. How well it ranks similar crystals hasn't been tested.", "Spin–orbit coupling is left out, which can move the gradients at and beside Sn. In our tests it moved some heavy elements' by next to nothing, and Bi's in Bi₂Se₃ by over half.", "The gradients are those of the magnetic state, whose order, uneven filling of the orbitals or slight distortion can give a site a gradient or an asymmetry that the structure's symmetry forbids.", "The remaining notes are on the crystal's structure and ground state.", "r²SCAN can give a metal moments that are too large, or that the real one lacks, and can choose the wrong order."], "values": {"sites": {"Sn1": {"isomer_shift_mm_per_s": 1.88, "quadrupole_splitting_mm_per_s": 1.0, "Vzz_1e21_V_per_m2": -12.0, "asymmetry": 0, "Vzz_axis": "along c", "contact_hyperfine_field_T": null}, "Sn2": {"isomer_shift_mm_per_s": 1.87, "quadrupole_splitting_mm_per_s": 1.13, "Vzz_1e21_V_per_m2": -13.6, "asymmetry": 0, "Vzz_axis": "along c", "contact_hyperfine_field_T": null}, "Sn3": {"isomer_shift_mm_per_s": 1.83, "quadrupole_splitting_mm_per_s": 0.72, "Vzz_1e21_V_per_m2": -8.62, "asymmetry": 0.16, "Vzz_axis": "at right angles to c", "contact_hyperfine_field_T": null}}, "mean_isomer_shift_mm_per_s": 1.85}, "structure": {"cell": {"a": 4.578, "c": 11.236}, "sites": [["Sr", "2g", 0, 0.5, 0.2474], ["Mn", "1a", 0, 0, 0], ["Pd", "1b", 0.5, 0.5, 0], ["Pd", "2g", 0, 0.5, 0.6286], ["Sn", "1c", 0.5, 0.5, 0.5], ["Sn", "1d", 0, 0, 0.5], ["Sn", "2g", 0, 0.5, 0.869]], "relaxed_in": "r²SCAN", "starting_structure": "a calculated one from the Alexandria database"}, "ground_state": {"method": "r²SCAN", "program": "dft", "energy_above_hull_meV_per_atom": 36, "magnetic_order": "antiferromagnetic"}, "notes_on_the_results": {"notes": ["At Sn1 the calculation gives a contact hyperfine field of zero.", "At Sn2 the calculation gives a contact hyperfine field of zero.", "At Sn3 the calculation gives a contact hyperfine field of size 9.4 T.", "By Löwdin's projections, Sn1's valence shell holds 1.37 s and 2.71 p electrons, of which the p orbital along the axis of Vzz holds 1.04 electrons, and the two across it 0.83 each on average; Sn2's valence shell holds 1.37 s and 2.70 p electrons, of which the p orbital along the axis of Vzz holds 1.05 electrons, and the two across it 0.83 each on average; Sn3's valence shell holds 1.40 s and 3.13 p electrons, of which the p orbital along the axis of Vzz holds 1.13 electrons, and the two across it 1.00 each on average. These counts move charge from anions to cations, so they compare only between sites with like neighbours, and to about 0.03 electron. In our tests such counts followed large changes of a gradient, but not always those of about 10%. In a few test crystals an s electron was worth about +3.6 mm/s of shift, and a p electron −0.4."]}, "run_times": {"this_property": ["r²SCAN single point with electric field gradients, 2 runs (20 atoms, spin-polarised): 69 s (256 k-points) and 2.0 min (392 k-points) on 16 vCPUs (AMD EPYC).", "r²SCAN single point (20 atoms, 256 k-points, spin-polarised): 92 s on 16 vCPUs (AMD EPYC).", "Together these used 74 vCPU-minutes."]}}